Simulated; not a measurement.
{"property": "formation energy and charge levels of a defect in a 2D semiconductor or insulator", "host": "monolayer GaTe (GaSe type)", "formula": "GaTe", "defect": "a vacancy on a site of Te", "symbol": "v_Te", "series": ["Atoms on a site of Te, in monolayer GaTe, with what is put in changing", "Monolayers with a vacancy on the site of an anion, with the host changing"], "method": "Plane-wave PAW DFT in our DFT code, on a free-standing monolayer that repeats only in its plane, with no symmetry and no vibrations. r²SCAN+rVV10 made 81 rough relaxations in a cell of 36 sites at one k-point, from different sites, remade bonds, random moves and net spins, and from the lowest neutral shapes among 120 relaxations in the learned potential PET-MAD and in another. r²SCAN+rVV10 relaxed the lowest few at each charge in the main cell of 144 sites at Γ, and HSE06, which has no dispersion here, relaxed the lowest few of those, and each charge's shape at the next. r²SCAN+rVV10 also tried HSE06's lowest. rev-vdW-DF2 relaxed only r²SCAN+rVV10's lowest, or failing that HSE06's. Each of these three functionals has its own lattice, which is held. Forces were brought under 0.025 eV/Å. The charges from −2 to +2 were tried. The screened hybrid is a single point on HSE06's structure. It is r²SCAN with a share of exact exchange that follows the sheet's calculated screening, from 11% at short range to 100% at long range. Spin–orbit coupling is only in the values that name it, which are single points with any moment along the normal. Each listed charge's lowest state in the main cell was tested by our DFT code's search for lower electronic states. A charged cell is corrected to a lone defect by our own form of the dielectric-slab correction (after Komsa and others, Phys. Rev. X 4, 031044), with r²SCAN+rVV10's static polarisabilities and the far atoms' potentials. The large cell has 256 sites.", "lab_check_and_known_error": "This kind missed its lab check for levels, sites and ionisation energies, and passed it for the type of doping. The levels were measured by tunnelling in Mo and W dichalcogenides on substrates, while these sheets are free, and are themselves uncertain by 0.1 to 0.35 eV. With spin–orbit shifts added, HSE06's one-electron levels missed 21 measured depths by 0.30 eV on average (14% of the gap, against a mark of 10%), mostly by being shallower, and ordered 87% of clearly different pairs rightly. Its charge transition levels missed 12 by 0.29 eV (15%), the screened hybrid's by 0.27 (14%), and both ordered only 55% rightly. HSE06 had the measured type of doping in 24 of 26 cases, and the site, shape or spin in 10 of 14, some of them measured on thicker crystals, and two hosts' ionisation energies missed by 3% on average. Before doubtful measurements were set aside those were 25 of 29, 10 of 15 and, for three hosts, 6%. No formation energy was checked against a measurement. In r²SCAN+rVV10, and mostly in Mo and W dichalcogenides, a cell about twice as large moved formation energies and levels by 0.02 eV on average (under 1% of the mean energy or gap), though a shallow carrier's can move by 0.2. In that functional VASP repeated 49 formation energies to 0.02 eV on average (0.7% of their mean size), and 99 levels to under 0.01 eV (0.3% of the gap). In 59 cases from across this kind, a search with three times the starts found an HSE06 state that was over 0.1 eV lower (4% of a typical gap) at 10 of 195 charges, by up to 0.85 eV, though at none in a Mo or W dichalcogenide.", "definitions": "A defect counts as named while its guests stay near their sites and no other atom leaves its own by most of a bond. Other defects of the same atoms, such as swaps, weren't searched in full. Charge transition levels are thermodynamic, between the lowest shapes and spins found at each charge, and include the weakly screened energy of charging a sheet in vacuum. Of the band gaps, only the screened hybrid's and G₀W₀'s have that energy too, so a level just beyond another method's edge (a negative depth) can be inside a free sheet's gap. The screened hybrid's depths can be a few tenths of an eV too large, as its gap is mostly wider than G₀W₀'s and lacks spin–orbit coupling. A substrate or a dielectric would narrow the gap, and make donors and acceptors shallower. A carrier spreads over the cell if its mean weight on the outer half of the atoms is over 60% of that on all. A charge that is only such a carrier isn't counted, and a method that doesn't hold a charge has no value for its levels. A defect that is positive at mid-gap acts as a donor, and one that is negative as an acceptor, while a neutral one may still be a deep trap. There two charges are given where a level lies within 0.1 eV, and a neutral defect's spread carrier counts as given up. The screening length is 2π times the in-plane polarisability. One-electron levels are Kohn–Sham eigenvalues above that method's valence band, aligned by the far atoms with no charge correction. They're among the ten bands on either side of the last filled one, less those that spread over the cell. Without spin or spin–orbit coupling each holds two electrons. HSE06's solid reservoirs have r²SCAN+rVV10's cells, which are scaled to its own minimum unless they hold layers, chains or molecules. In a limit that is rich in one of the host's elements, the monolayer sets the other's, and no further compound is considered. A method in which the monolayer is unstable against its elements has no such limits. Heights count from the bent sheet, and nearest atoms are in Å from the defect's middle, with z along the normal. Moments are Hirshfeld's. A small v is a vacancy.", "notes": ["In HSE06 the charge +2 is stable over less than 0.15 eV, which is within the method's error.", "In HSE06 the charge +1 is stable over less than 0.15 eV, which is within the method's error.", "In HSE06 the charge -2 is stable over less than 0.15 eV, which is within the method's error."], "host_values": {"lattice_constants_Å": {"HSE06": [4.091], "r²SCAN+rVV10": [4.064], "rev-vdW-DF2": [4.107]}, "bonds_in_HSE06_Å": {"Ga–Ga": [2.45], "Ga–Te": [2.67]}, "band_gap_eV": {"HSE06": 2.17, "screened hybrid": 2.83, "r²SCAN+rVV10": 1.85, "rev-vdW-DF2": 1.45, "r²SCAN+rVV10 with spin–orbit coupling": 1.71, "G₀W₀ from r²SCAN, on HSE06's structure": 2.87}, "valence_band_from_the_vacuum_eV": {"HSE06": -5.73, "screened hybrid": -6.09, "r²SCAN+rVV10": -5.54, "rev-vdW-DF2": -5.5, "r²SCAN+rVV10 with spin–orbit coupling": -5.41}, "static_screening_length_in_r²SCAN+rVV10_Å": 44.5, "carriers_trapped_by_the_perfect_sheet": {"about": "In the same cells and methods, the sheet with no defect was searched for a pair of holes or of electrons that traps itself, from joined atoms and broken bonds, and in HSE06 for a single carrier, from a few distortions. A positive depth means that they are lower trapped than in the band, and a negative one that the state is metastable. No barrier to trapping was calculated, and none of this was checked against a measurement.", "states": [{"carriers": "a hole", "structure_in_HSE06": "No bond is made or broken. The largest moment is 0.07 μB, on Te.", "transition": "(+1/0)", "above_the_valence_band_eV": {"HSE06": -0.29, "screened hybrid": 0.07}}]}, "formation_energy_eV_per_formula_unit": {"HSE06": -0.93, "r²SCAN+rVV10": -0.72, "rev-vdW-DF2": -0.58}}, "formation_energy_when_neutral_eV": {"from solid Te (P3_121)": {"HSE06": 2.67, "r²SCAN+rVV10": 2.58, "rev-vdW-DF2": 2.12, "r²SCAN+rVV10 in the large cell": 2.62}, "Ga-rich": {"HSE06": 1.74, "r²SCAN+rVV10": 1.86, "rev-vdW-DF2": 1.55}, "Te-rich": {"HSE06": 2.67, "r²SCAN+rVV10": 2.58, "rev-vdW-DF2": 2.12}}, "charge_with_the_Fermi_level_at_mid_gap": {"HSE06": "0", "screened hybrid": "0", "r²SCAN+rVV10": "0", "rev-vdW-DF2": "0"}, "charges_stable_within_the_gap": {"HSE06": [2, 1, 0, -1, -2], "screened hybrid": [2, 1, 0, -1, -2]}, "charge_transition_levels": [{"transition": "(+2/+1)", "from_the_vacuum_eV": {"HSE06": -5.62, "screened hybrid": -5.72, "r²SCAN+rVV10": -5.81, "rev-vdW-DF2": -5.85, "r²SCAN+rVV10 with spin–orbit coupling": -5.81, "r²SCAN+rVV10 in the large cell": -5.8}, "above_the_valence_band_eV": {"HSE06": 0.11, "screened hybrid": 0.37, "r²SCAN+rVV10": -0.28, "rev-vdW-DF2": -0.35, "r²SCAN+rVV10 with spin–orbit coupling": -0.4, "r²SCAN+rVV10 in the large cell": -0.27}, "below_the_conduction_band_eV": {"HSE06": 2.07, "screened hybrid": 2.47, "r²SCAN+rVV10": 2.12, "rev-vdW-DF2": 1.81, "r²SCAN+rVV10 with spin–orbit coupling": 2.12, "r²SCAN+rVV10 in the large cell": 2.11}}, {"transition": "(+1/0)", "from_the_vacuum_eV": {"HSE06": -5.5, "screened hybrid": -5.52, "r²SCAN+rVV10": -5.56, "rev-vdW-DF2": -5.6, "r²SCAN+rVV10 with spin–orbit coupling": -5.55, "r²SCAN+rVV10 in the large cell": -5.57}, "above_the_valence_band_eV": {"HSE06": 0.23, "screened hybrid": 0.56, "r²SCAN+rVV10": -0.02, "rev-vdW-DF2": -0.1, "r²SCAN+rVV10 with spin–orbit coupling": -0.14, "r²SCAN+rVV10 in the large cell": -0.04}, "below_the_conduction_band_eV": {"HSE06": 1.95, "screened hybrid": 2.27, "r²SCAN+rVV10": 1.87, "rev-vdW-DF2": 1.56, "r²SCAN+rVV10 with spin–orbit coupling": 1.85, "r²SCAN+rVV10 in the large cell": 1.88}}, {"transition": "(0/-1)", "from_the_vacuum_eV": {"HSE06": -4.0, "screened hybrid": -4.09, "r²SCAN+rVV10": -4.09, "rev-vdW-DF2": -4.18, "r²SCAN+rVV10 with spin–orbit coupling": -4.09, "r²SCAN+rVV10 in the large cell": -4.12}, "above_the_valence_band_eV": {"HSE06": 1.73, "screened hybrid": 2.0, "r²SCAN+rVV10": 1.44, "rev-vdW-DF2": 1.32, "r²SCAN+rVV10 with spin–orbit coupling": 1.31, "r²SCAN+rVV10 in the large cell": 1.42}, "below_the_conduction_band_eV": {"HSE06": 0.45, "screened hybrid": 0.83, "r²SCAN+rVV10": 0.4, "rev-vdW-DF2": 0.13, "r²SCAN+rVV10 with spin–orbit coupling": 0.4, "r²SCAN+rVV10 in the large cell": 0.43}}, {"transition": "(-1/-2)", "from_the_vacuum_eV": {"HSE06": -3.56, "screened hybrid": -3.62, "r²SCAN+rVV10": -3.5, "rev-vdW-DF2": -3.63, "r²SCAN+rVV10 with spin–orbit coupling": -3.49, "r²SCAN+rVV10 in the large cell": -3.51}, "above_the_valence_band_eV": {"HSE06": 2.17, "screened hybrid": 2.47, "r²SCAN+rVV10": 2.04, "rev-vdW-DF2": 1.87, "r²SCAN+rVV10 with spin–orbit coupling": 1.92, "r²SCAN+rVV10 in the large cell": 2.03}, "below_the_conduction_band_eV": {"HSE06": 0.0, "screened hybrid": 0.37, "r²SCAN+rVV10": -0.19, "rev-vdW-DF2": -0.42, "r²SCAN+rVV10 with spin–orbit coupling": -0.21, "r²SCAN+rVV10 in the large cell": -0.18}}], "agreement_of_the_methods": "HSE06, r²SCAN+rVV10 and rev-vdW-DF2 agree on the sign of the formation energy from the elements, and span 0.55 eV, or 21% of the largest. HSE06, screened hybrid, r²SCAN+rVV10 and rev-vdW-DF2 agree on its charge at mid-gap. From the vacuum, the 4 functionals' (+2/+1) levels span 0.23 eV, or 11% of HSE06's gap. From the vacuum, the 4 functionals' (+1/0) levels span 0.10 eV, or 5% of HSE06's gap. From the vacuum, the 4 functionals' (0/-1) levels span 0.18 eV, or 8% of HSE06's gap. From the vacuum, the 4 functionals' (-1/-2) levels span 0.13 eV, or 6% of HSE06's gap.", "states": [{"charge": 2, "method": "HSE06", "net_spin_μB": 0, "structure": "A site of Te is empty, and around it Ga–Ga is 5.01 Å, against 4.09 Å in the perfect sheet.", "one_electron_levels_in_the_gap_eV": {"HSE06": ["1.33: empty, 73% on Ga, 27% on Te", "2.00 (×2): empty, 68% on Ga, 32% on Te"], "r²SCAN+rVV10 with spin–orbit coupling": ["0.78 (×2): empty", "1.49 (×2): empty", "1.52 (×2): empty"]}, "charge_correction_eV": 2.61, "nearest_atoms": ["Ga 0.00 -2.89 1.03", "Ga -2.51 1.45 1.03", "Ga 2.51 1.45 1.03", "Te -2.04 3.55 2.48", "Te 2.06 -3.54 2.48", "Te 4.09 -0.01 2.48", "Te 2.04 3.55 2.48", "Te -4.09 -0.01 2.48", "Te -2.06 -3.54 2.48"]}, {"charge": 1, "method": "HSE06", "net_spin_μB": 1, "structure": "A site of Te is empty, and around it Ga–Ga is 4.22 and 4.29 (×2) Å, against 4.09 Å in the perfect sheet.", "largest_moments_μB": ["Ga 0.20", "Ga 0.20", "Ga 0.17"], "one_electron_levels_in_the_gap_eV": {"HSE06": ["0.55: up, filled, 70% on Ga, 30% on Te", "1.84 (×2): up, empty, 63% on Ga, 37% on Te", "1.24: down, empty, 72% on Ga, 28% on Te", "2.08 (×2): down, empty, 52% on Te, 48% on Ga"], "r²SCAN+rVV10 with spin–orbit coupling": ["0.20: filled", "0.68: empty", "1.37 (×2): empty", "1.58 (×2): empty"]}, "charge_correction_eV": 0.65, "nearest_atoms": ["Ga 2.11 1.23 1.03", "Ga -2.11 1.23 1.03", "Ga 0.00 -2.50 1.02", "Te 4.01 0.00 2.41", "Te -4.01 0.00 2.41", "Te 2.01 3.48 2.42", "Te -2.01 3.48 2.42", "Te 2.01 -3.48 2.42", "Te -2.01 -3.48 2.42"]}, {"charge": 0, "method": "HSE06", "net_spin_μB": 0, "structure": "A site of Te is empty, and around it Ga–Ga is 2.79 and 4.04 (×2) Å, against 4.09 Å in the perfect sheet. Of the host's atoms, these have drawn together: Ga–Ga from 4.09 to 2.79 Å.", "one_electron_levels_in_the_gap_eV": {"HSE06": ["0.01: filled, 64% on Te, 36% on Ga", "0.21: filled, 52% on Ga, 48% on Te", "1.89: empty, 66% on Ga, 34% on Te", "2.10: empty, 51% on Ga, 49% on Te"], "r²SCAN+rVV10 with spin–orbit coupling": ["0.12 (×2): filled", "1.40 (×2): empty", "1.65 (×2): empty"]}, "nearest_atoms": ["Ga -1.39 1.14 1.13", "Ga 1.39 1.14 1.13", "Ga 0.00 -2.65 0.92", "Te 3.73 0.04 2.33", "Te -3.73 0.04 2.32", "Te -1.96 3.49 2.39", "Te 1.96 3.49 2.39", "Te 1.99 -3.53 2.39", "Te -1.99 -3.53 2.39"], "next_states_found": [{"higher_by_eV": {"HSE06": 0.08}, "net_spin_μB": 0, "structure": "A site of Te is empty, and around it Ga–Ga is 3.25 and 3.33 (×2) Å, against 4.09 Å in the perfect sheet. The sheet bends by 0.2 Å across the cell."}]}, {"charge": -1, "method": "HSE06", "net_spin_μB": 1, "structure": "A site of Te is empty, and around it Ga–Ga is 2.80 (×2) and 3.67 Å, against 4.09 Å in the perfect sheet. Of the host's atoms, these have drawn together: Ga–Ga from 4.09 to 2.80 Å.", "largest_moments_μB": ["Ga 0.17", "Ga 0.17", "Ga 0.08", "Ga 0.06", "Ga 0.06"], "one_electron_levels_in_the_gap_eV": {"HSE06": ["0.02: up, filled, 64% on Te, 36% on Ga", "0.06: up, filled, 63% on Te, 37% on Ga", "0.19: up, filled, 54% on Te, 46% on Ga", "1.00: up, filled, 58% on Ga, 42% on Te", "2.14: up, empty, 51% on Ga, 49% on Te", "0.03: down, filled, 64% on Te, 36% on Ga", "0.08: down, filled, 64% on Te, 36% on Ga", "0.27: down, filled, 51% on Ga, 49% on Te", "1.62: down, empty, 61% on Ga, 39% on Te"], "r²SCAN+rVV10 with spin–orbit coupling": ["0.03 (×2): filled", "0.14: filled", "0.18: filled", "0.81: filled", "1.22: empty"]}, "charge_correction_eV": 0.66, "nearest_atoms": ["Ga -1.18 0.68 1.12", "Ga 1.58 1.21 1.08", "Ga -0.26 -1.97 1.08", "Te -3.79 -0.02 2.34", "Te -1.88 3.29 2.34", "Te 3.81 0.08 2.30", "Te 1.84 -3.34 2.30", "Te 2.03 3.53 2.40", "Te -2.04 -3.53 2.40"], "next_states_found": [{"higher_by_eV": {"HSE06": 0.02}, "net_spin_μB": 1, "structure": "A site of Te is empty, and around it Ga–Ga is 2.69 and 3.46 (×2) Å, against 4.09 Å in the perfect sheet. Of the host's atoms, these have drawn together: Ga–Ga from 4.09 to 2.69 Å."}]}, {"charge": -2, "method": "HSE06", "net_spin_μB": 0, "structure": "One Ga lies 1.31 Å inwards and 0.79 Å sideways from a site of Te, with 3 Ga at 2.51 and 2.53 (×2) Å. A site of Ga is empty, and around it Ga–Te is 4.25 Å, against 4.39 Å in the perfect sheet and Te–Te is 3.97 Å, against 4.09 Å in the perfect sheet. Those two sites are 2.68 Å apart. The sheet bends by 0.2 Å across the cell.", "Bader_charges_e": ["Ga +0.25"], "one_electron_levels_in_the_gap_eV": {"HSE06": ["0.14: filled, 62% on Te, 38% on Ga", "0.20: filled, 70% on Te, 30% on Ga", "0.39: filled, 57% on Te, 43% on Ga", "0.92: filled, 56% on Ga, 44% on Te"], "r²SCAN+rVV10 with spin–orbit coupling": ["0.10 (×2): filled", "0.14 (×2): filled", "0.31 (×2): filled", "0.83 (×2): filled"]}, "charge_correction_eV": 2.64, "nearest_atoms": ["Ga 0.23 -0.13 1.15", "Ga -0.86 0.50 -1.02", "Ga 0.61 -2.63 1.13", "Ga 2.59 0.78 1.12", "Te -1.00 2.86 2.49", "Te -2.99 -0.57 2.49", "Ga 0.90 -2.90 -1.33", "Ga 2.97 0.67 -1.34", "Te 2.77 -3.90 2.32", "Te 4.77 -0.45 2.33", "Ga -3.02 4.08 1.37", "Ga -5.06 0.57 1.37", "Te 1.01 -0.58 -2.73", "Ga 0.88 4.20 1.29", "Ga -3.20 -2.87 1.29"]}], "lowest_neutral_shapes_of_the_search": [{"method": "r²SCAN+rVV10, roughly, in the small cell", "above_the_lowest_eV": 0.0, "net_spin_μB": 0, "structure": "A site of Te is empty, and around it Ga–Ga is 2.84 and 4.09 (×2) Å, against 4.06 Å in the perfect sheet."}, {"method": "r²SCAN+rVV10, roughly, in the small cell", "above_the_lowest_eV": 0.15, "net_spin_μB": 0, "structure": "A site of Te is empty, and around it Ga–Ga is 3.13, 3.15 and 3.52 Å, against 4.06 Å in the perfect sheet."}, {"method": "r²SCAN+rVV10, roughly, in the small cell", "above_the_lowest_eV": 0.58, "net_spin_μB": 2, "structure": "A site of Te is empty, and around it Ga–Ga is 2.98, 3.53 and 3.56 Å, against 4.06 Å in the perfect sheet."}], "run_times": ["r²SCAN+rVV10 single point in our DFT code (36 atoms): 15 s on 4 vCPUs (AMD EPYC).", "r²SCAN+rVV10 rough relaxations of the search, up to eight in turn, in our DFT code, 18 runs (35 atoms): 52 to 700 s each on 4 vCPUs (AMD EPYC, Intel Xeon).", "relaxations with a learned potential, and not DFT (35 atoms): 6 s on one shared H100.", "relaxations with the learned potential PET-MAD, and not DFT (35 atoms): 94 s on 16 vCPUs (AMD EPYC).", "r²SCAN+rVV10 single point in our DFT code, 7 runs (143 to 144 atoms): 76 to 285 s each on 16 vCPUs (AMD EPYC, Intel Xeon).", "r²SCAN+rVV10 relaxation in our DFT code, 13 runs (143 atoms): 105 to 600 s each on 16 vCPUs (AMD EPYC, Intel Xeon).", "HSE06 single point in our DFT code (144 atoms): 19 s on one H200.", "HSE06 relaxation in our DFT code, 18 runs (143 atoms): 13 to 33 s each on one H200.", "HSE06 search for a lower electronic state in our DFT code, 5 runs (143 atoms): 40 to 56 s each on one H200.", "r²SCAN+rVV10 search for a lower electronic state in our DFT code, 7 runs (143 atoms): 209 to 743 s each on 16 vCPUs (AMD EPYC, Intel Xeon).", "screened hybrid single point in our DFT code (144 atoms): 62 s on one H200.", "screened hybrid single point with a search for a lower electronic state in our DFT code, 5 runs (143 atoms): 64 to 164 s each on one H200.", "rev-vdW-DF2 single point in our DFT code (144 atoms): 58 s on 16 vCPUs (AMD EPYC).", "rev-vdW-DF2 relaxation with a search for a lower electronic state in our DFT code, 5 runs (143 atoms): 158 to 645 s each on 16 vCPUs (AMD EPYC, Intel Xeon).", "r²SCAN+rVV10 spin–orbit single point in our DFT code (144 atoms): 23 s on one H200.", "r²SCAN+rVV10 spin–orbit single point with a search for a lower electronic state in our DFT code, 5 runs (143 atoms): 16 to 53 s each on one H200.", "r²SCAN+rVV10 single point in our DFT code (256 atoms): 18 s on one H200.", "r²SCAN+rVV10 relaxation in our DFT code, 5 runs (255 atoms): 17 to 31 s each on one H200.", "HSE06 search for a lower electronic state in our DFT code, in which at least one calculation stopped for want of memory, 2 runs (143 atoms): 1,455 to 3,073 s each on 16 vCPUs (AMD EPYC 9755, Intel Xeon).", "HSE06 search for a lower electronic state in our DFT code, 2 runs (143 atoms): 1,290 to 1,498 s each on 60 vCPUs (AMD EPYC, Intel Xeon)."]}